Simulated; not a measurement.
{"formula": "LiNb2Cl6", "space_group": "C2/m", "property": "one free layer's structure and bands, and the energy to peel it off the crystal", "method": {"name": "r²SCAN+rVV10", "program": "dft", "known_error": "In our tests its exfoliation energies lay within the wide scatter of measurements for three crystals and 35% under the one measurement for a fourth, and of gapless layers only graphene has been compared, whose work function it put 0.3 eV too low."}, "notes": ["The layer's values leave out spin–orbit coupling.", "The shortest contact between the crystal's layers is Cl–Cl.", "The layer was relaxed with about 14 Å of vacuum between its images, keeping its symmetry, and wasn't tested for distortions or unstable vibrations. Its cell is converged to about 0.3% by its stress, with any steps made between relaxations in fixed cells.", "The space group and the ground state are the bulk crystal's, as are the sizes of the errors in the later notes, though their warnings about the method hold for the layer too."], "caution": "Some of these results are doubtful; see the notes after them.", "values": {"exfoliation_energy_meV_per_Å2": 13.1, "exfoliation_energy_meV_per_atom": 43, "exfoliation_energy_from_a_better_stacking_meV_per_Å2": 16.0, "layer_band_gap_eV": 0.0, "layer_states_at_fermi_level_per_eV_per_atom": 0.06, "layer_work_function_eV": 5.21, "layer_magnetic_order": "none", "layer_thickness_between_outermost_nuclei_Å": 3.6, "layer_strain_when_freed_percent": {"least": -0.1, "greatest": 0.4}, "layer_spacing_in_the_crystal_Å": 6.29, "shortest_contact_between_layers_Å": 3.47}, "structure": {"free_layer": {"layer_group_in_its_standard_setting": "c2/m11", "cell": {"a": 3.345, "b": 9.114, "gamma": 100.58}, "columns": ["element", "x", "y", "height_Å"], "atoms": [["Li", 0.0, 0.0, 0.0], ["Nb", 0.3136, 0.6272, -0.052], ["Nb", 0.6864, 0.3728, 0.052], ["Cl", 0.7784, 0.5569, -1.801], ["Cl", 0.1203, 0.2405, -1.457], ["Cl", 0.4345, 0.8689, -1.322], ["Cl", 0.5655, 0.1311, 1.322], ["Cl", 0.8797, 0.7595, 1.457], ["Cl", 0.2216, 0.4431, 1.801]], "relaxed_in": "r²SCAN+rVV10"}, "bulk_crystal": {"cell": {"a": 12.797, "b": 3.348, "c": 9.978, "beta": 118.49}, "sites": [["Li", "2a", 0, 0, 0], ["Nb", "4i", 0.3098, 0, 0.6291], ["Cl", "4i", 0.0194, 0, 0.2686], ["Cl", "4i", 0.3457, 0, 0.4057], ["Cl", "4i", 0.342, 0, 0.8975]], "relaxed_in": "r²SCAN+rVV10", "starting_structure": "a calculated one from the Alexandria database"}}, "ground_state": {"method": "r²SCAN+rVV10", "program": "dft", "energy_above_hull_meV_per_atom": 25, "magnetic_order": "none"}, "notes_on_the_results": {"notes": ["By an estimate from runs of rigid layers, the crystal would gain 2.9 meV/Å² by sliding its layers to another stacking."]}, "run_times": {"this_property": ["r²SCAN+rVV10 single point, 15 runs (9 atoms): from 13 s (102 k-points, cell with vacuum) to 63 s (1,122 k-points) on 16 vCPUs, summing to 7.8 min.", "r²SCAN+rVV10 relaxation in a fixed cell, 4 runs (9 atoms, 102 k-points, cell with vacuum, 5 steps): 20 to 30 s each on 16 vCPUs (Intel Xeon), summing to 99 s.", "r²SCAN+rVV10 single point with band energies (9 atoms, 102 k-points, bands at 114 k-points, cell with vacuum): 35 s on 16 vCPUs (Intel Xeon).", "Together these used 2.7 vCPU-hours."]}}